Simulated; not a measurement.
{"formula": "Cs2PdSe8", "space_group": "I4_1/acd", "property": "spin–orbit splittings at the band edges", "method": {"name": "r²SCAN with spin–orbit coupling", "program": "dft", "known_error": "In our tests on 11 semiconductors with no atom heavier than tellurium, r²SCAN's split-off energies were typically 5% under the measured ones (in Carrier and Wei, arXiv:cond-mat/0403409), while its gaps are usually too narrow, and its spin splittings have had only one test against measurement (Sakano et al., arXiv:1205.3005)."}, "notes": ["The bands, and so the gap, were made self-consistent with spin–orbit coupling, with no atom moved.", "The crystal has an inversion, which with time reversal keeps every level twofold, so no band's spins are split.", "Coordinates of k are in the reciprocal axes of the conventional cell.", "The remaining notes are on the crystal's structure and ground state.", "The gap in r²SCAN+rVV10 is typically 20 to 30% too narrow, by our tests."], "values": {"r²SCAN_gap_without_the_coupling_eV": 1.39, "r²SCAN_gap_with_the_coupling_eV": 1.39, "valence_top_at": "near k = (1, 0, 0.08)", "conduction_bottom_at": "near k = (1, 0, 0.08)", "valence_spin_splitting_meV": 0, "valence_spin_splitting_coefficient_α_eV_Å": 0, "conduction_spin_splitting_meV": 0, "conduction_spin_splitting_coefficient_α_eV_Å": 0}, "structure": {"origin_choice": 2, "cell": {"a": 15.015, "c": 12.819}, "sites": [["Cs", "16f", 0.1164, 0.3664, 0.125], ["Pd", "8a", 0, 0.25, 0.375], ["Se", "32g", 0.0295, 0.0902, 0.8856], ["Se", "32g", 0.0953, 0.0031, 0.343]], "relaxed_in": "r²SCAN+rVV10", "starting_structure": "a calculated one from the Materials Project"}, "ground_state": {"method": "r²SCAN+rVV10", "program": "dft", "energy_above_hull_meV_per_atom": 0, "magnetic_order": "none"}, "notes_on_the_results": {"notes": ["Without the coupling, neither edge is a threefold level that lies clear of the other bands, so no split-off energy is given."]}, "run_times": {"this_property": ["r²SCAN single point (44 atoms, 2×2×2 k-mesh): 28 s on 4 vCPUs (AMD EPYC).", "r²SCAN single point (44 atoms, 3×3×3 k-mesh): 36 s on 16 vCPUs (Intel Xeon).", "r²SCAN single point with band energies, 3 runs (44 atoms, 2×2×2 k-mesh): from 25 s (bands at 11 k-points) to 1.8 min (bands at 20 k-points) on 16 vCPUs, summing to 3.0 min.", "r²SCAN+SOC single point with band energies (44 atoms, 2×2×2 k-mesh, with a search for the band edges over many further k-points): 4.3 min on 16 vCPUs (Intel Xeon).", "Together these used 2.1 vCPU-hours."]}}